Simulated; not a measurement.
{"formula": "Rb3Hg4F12", "space_group": "Im-3", "property": "orbital make-up of the electronic states", "method": {"name": "r²SCAN, with Löwdin's projections of the states", "program": "our DFT code", "known_error": "In our tests on 61 crystals, our DFT code and VASP agreed within 0.05 eV on a centre and 1 point on a share nine times in ten, but another choice of orbitals often changes a share by 10 to 60% of itself, and typically moves a centre by 0.1 eV, or by 0.3 for an early metal's d and 0.7 for a metal's p."}, "notes": ["Our DFT code projects the states on free atoms' orbitals, made orthogonal by Löwdin's method, and our own script averages over energy, so counts and shares are approximate.", "A shell's centre is the mean energy of the middle 80% of its filled states, over all its element's atoms, and its marks are the means around their 10% and 90% points. Its count includes its share of the bonds, so a formally empty shell has one too.", "What a shell has below the lowest energy that is counted, as in the 2s bands of N, O and F, is left out, so its count can be short.", "Energies are from the Fermi level, and states are counted down to −12 eV, or −17 for Rb 4p and Hg 5d. A shell may have gaps between its marks, so its centre is a mean and needn't be a level. Weight in a distant band can pull a mark far out, and the centre too.", "Densities of states are of both spins, and are converged to about 5%, except beside narrow peaks and in dips. Those at the Fermi level are averaged over about 0.1 eV, so beside a steep edge they take in its tail.", "The empty d shell of Rb isn't projected on, though those of Ca, Sr and Ba are. So the other atoms' figures take in part of that weight, and can read up to about a fifth higher than they would beside one of those three.", "The rest of the states lies in shells that aren't named, such as most elements' outer s, or in no orbital, as between the atoms. Most metals' empty p shells aren't projected on, so their neighbours' counts and shares take in part of that weight.", "These states are calculated without spin–orbit coupling, which would split Hg 5d and Rb 4p."], "caution": "The crystal's structure or ground state is in some doubt; see the notes after the results.", "values": {"filled_shells": {"Rb 4p": {"electrons_per_atom": 6.0, "centre_eV": -8.42, "lower_mark_eV": -8.5, "upper_mark_eV": -8.3}, "Hg 5d": {"electrons_per_atom": 9.8, "centre_eV": -4.58, "lower_mark_eV": -6.2, "upper_mark_eV": -1.7}, "F 2p": {"electrons_per_atom": 5.7, "centre_eV": -2.77, "lower_mark_eV": -5.5, "upper_mark_eV": -1.6}}, "states_at_the_fermi_level_per_eV_per_atom": 0.27, "mean_states_per_eV_per_atom_in_ranges_from_the_fermi_level": {"−1.5 to 0 eV": 0.27, "−0.3 to 0 eV": 0.27, "0 to 0.3 eV": 0.18, "0 to 1.5 eV": 0.035}, "shares_at_the_fermi_level_percent": {"F 2p": 63, "Hg 5d": 37, "the rest": 1}, "states_at_the_fermi_level_per_eV_per_atom_of_its_element": {"Hg 5d": 0.48, "F 2p": 0.27}}, "structure": {"cell": {"a": 8.934}, "sites": [["Rb", "6b", 0, 0.5, 0.5], ["Hg", "8c", 0.25, 0.25, 0.25], ["F", "24g", 0, 0.2507, 0.2758]], "relaxed_in": "r²SCAN", "starting_structure": "a calculated one from the Alexandria database"}, "ground_state": {"method": "r²SCAN", "program": "our DFT code", "energy_above_hull_meV_per_atom": 2, "magnetic_order": "none"}, "notes_on_the_results": {"notes": ["Within 1.5 eV of the Fermi level the density of states, per eV and atom and averaged over about 0.1 eV, is highest (0.34) at the lower end of that range. Unaveraged, it is under 0.002, as in a gap or a very light band, from about +0.23 to +1.68 eV.", "The remaining notes are on the crystal's structure and ground state.", "By the formula's charges, there are holes on its Hg or its anions, which r²SCAN may spread too far. So the real crystal may have moments or a gap, as most other salts with such holes do in our calculations."]}, "run_times": {"this_property": ["Our DFT code, r²SCAN single point with density of states (19 atoms, 6×6×6 k-mesh, 11×11×11 k-mesh for the density of states): 25 s on 16 vCPUs (Intel Xeon)."]}}